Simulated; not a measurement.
{"formula": "Ag2RuF6", "space_group": "P4_2/mnm", "property": "a calculation that gave no result", "of": {"calculation": "magnetocrystalline anisotropy", "settings": {"functional": "r2SCAN", "self-consistent": true}}, "method": {"name": "magnetocrystalline anisotropy, for the crystal as relaxed in r²SCAN", "program": "dft"}, "notes": ["The remaining notes are on the crystal's structure and ground state.", "r²SCAN can choose the wrong magnetic order, or give one to a crystal that really has none."], "caution": "The crystal's structure or ground state is in some doubt; see the notes after the results.", "structure": {"cell": {"a": 5.153, "c": 10.57}, "sites": [["Ag", "4e", 0, 0, 0.3356], ["Ru", "2a", 0, 0, 0], ["F", "4f", 0.2596, 0.2596, 0], ["F", "8j", 0.3202, 0.3202, 0.3627]], "relaxed_in": "r²SCAN", "starting_structure": "a calculated one from the Open Quantum Materials Database"}, "ground_state": {"method": "r²SCAN", "program": "dft", "energy_above_hull_meV_per_atom": 0, "magnetic_order": "ferromagnetic", "kind_of_order_is_decided_in_this_method": false}, "notes_on_the_results": {"notes": ["The anisotropy is not settled, since in a self-consistent run the spins cant by 45°, so that the order is no longer collinear. The finest k-mesh has 64 points, with a smearing of 0.05 eV.", "The remaining notes are on the crystal's structure and ground state.", "The magnetic order is undecided, since the lowest states are too close to rank with confidence.", "The gap depends on the order: in r²SCAN and on the same k-points, another state, with opposed spins and no net moment, has a gap that is 0.09 eV wider.", "Without a U, the gap in r²SCAN of a compound with moments on an open d shell can be several times too narrow.", "The ground state leaves out spin–orbit coupling, which is strong on Ru, and can change or remove the moments, and with them the order and any gap."]}, "run_times": {"this_calculation": ["r²SCAN single point with force-theorem magnetic anisotropy, stopped by an error (18 atoms, 64 k-points, spin-polarised): 30 s on 16 vCPUs (AMD EPYC).", "r²SCAN single point (18 atoms, 64 k-points, spin-polarised): 33 s on 4 vCPUs (AMD EPYC).", "pymatgen, Ewald sums of magnetic dipoles: 1 s on 4 vCPUs (Intel Xeon).", "r²SCAN+SOC single point, 4 runs (18 atoms, 64 k-points): 59 s to 24 min each on 16 vCPUs (AMD EPYC), summing to 29 min.", "Together these used 8.0 vCPU-hours."]}}